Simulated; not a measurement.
{"formula": "Al2(HPO3)3·4H2O", "space_group": "P2_1", "property": "orbital make-up of the electronic states", "method": {"name": "r²SCAN, with Löwdin's projections of the states", "program": "our DFT code", "known_error": "In our tests on 61 crystals, our DFT code and VASP agreed within 0.05 eV on a centre and 1 point on a share nine times in ten, but another choice of orbitals often changes a share by 10 to 60% of itself, and typically moves a centre by 0.1 eV, or by 0.3 for an early metal's d and 0.7 for a metal's p."}, "notes": ["Our DFT code projects the states on free atoms' orbitals, made orthogonal by Löwdin's method, and our own script averages over energy, so counts and shares are approximate.", "A shell's centre is the mean energy of the middle 80% of its filled states, over all its element's atoms, and its marks are the means around their 10% and 90% points. Its count includes its share of the bonds, so a formally empty shell has one too.", "What a shell has below the lowest energy that is counted, as in the 2s bands of N, O and F, is left out, so its count can be short.", "Energies are from the valence-band top, and states are counted down to −12 eV. A shell may have gaps between its marks, so its centre is a mean and needn't be a level. Weight in a distant band can pull a mark far out, and the centre too.", "The shares of the highest filled and the lowest empty state are means over any states that are degenerate with them. Those within 0.3 eV can differ, since a flatter band nearby can outweigh that state.", "The remaining notes are on the crystal's structure and ground state.", "The gap in r²SCAN is typically 20 to 30% too narrow, by our tests."], "caution": "Some of these results are doubtful; see the notes after them.", "values": {"filled_shells": {"Al 3p": {"electrons_per_atom": 0.8, "centre_eV": -5.01, "lower_mark_eV": -7.7, "upper_mark_eV": -2.1}, "H 1s": {"electrons_per_atom": 0.6, "centre_eV": -5.29, "lower_mark_eV": -8.1, "upper_mark_eV": -0.8}, "P 3p": {"electrons_per_atom": 1.5, "centre_eV": -5.1, "lower_mark_eV": -7.0, "upper_mark_eV": -2.7}, "O 2p": {"electrons_per_atom": 5.1, "centre_eV": -3.0, "lower_mark_eV": -7.2, "upper_mark_eV": -0.6}}, "shares_within_0.3_eV_of_the_valence_band_top_percent": {"O 2p": 96, "H 1s": 2, "the rest": 2}, "shares_within_0.3_eV_of_the_conduction_band_bottom_percent": {"H 1s": 36, "P 3p": 8, "O 2p": 6, "Al 3p": 6, "the rest": 43}, "shares_of_the_highest_filled_state_percent": {"O 2p": 97, "H 1s": 1, "the rest": 1}, "shares_of_the_lowest_empty_state_percent": {"H 1s": 37, "P 3p": 7, "Al 3p": 6, "O 2p": 6, "the rest": 44}}, "structure": {"cell": {"a": 7.564, "b": 9.917, "c": 8.1, "beta": 111.15}, "sites": [["Al", "2a", 0.0635, 0, 0.0234], ["Al", "2a", 0.4116, 0.7737, 0.6246], ["H", "2a", 0.0459, 0.738, 0.457], ["H", "2a", 0.1058, 0.1594, 0.3674], ["H", "2a", 0.1285, 0.8251, 0.336], ["H", "2a", 0.1614, 0.5932, 0.2923], ["H", "2a", 0.241, 0.4538, 0.244], ["H", "2a", 0.2616, 0.2424, 0.5069], ["H", "2a", 0.2699, 0.9478, 0.7706], ["H", "2a", 0.2697, 0.0297, 0.6026], ["H", "2a", 0.3509, 0.6792, 0.0768], ["H", "2a", 0.3793, 0.3065, 0.9154], ["H", "2a", 0.461, 0.4535, 0.7829], ["P", "2a", 0.2184, 0.7215, 0.9142], ["P", "2a", 0.2526, 0.2747, 0.9994], ["P", "2a", 0.4554, 0.9737, 0.3429], ["O", "2a", 0.0408, 0.6375, 0.8779], ["O", "2a", 0.084, 0.3686, 0.923], ["O", "2a", 0.1368, 0.5188, 0.2088], ["O", "2a", 0.1538, 0.1837, 0.493], ["O", "2a", 0.1592, 0.7539, 0.4258], ["O", "2a", 0.1845, 0.8721, 0.9267], ["O", "2a", 0.2039, 0.1276, 0.9547], ["O", "2a", 0.2409, 0.9744, 0.2504], ["O", "2a", 0.3049, 0.6975, 0.7741], ["O", "2a", 0.3244, 0.9509, 0.6773], ["O", "2a", 0.3531, 0.3025, 0.1973], ["O", "2a", 0.4683, 0.6044, 0.5603], ["O", "2a", 0.4885, 0.353, 0.5311]], "relaxed_in": "r²SCAN", "starting_structure": "a calculated one from the Materials Project"}, "ground_state": {"method": "r²SCAN", "program": "our DFT code", "energy_above_hull_meV_per_atom": 2, "magnetic_order": "none"}, "notes_on_the_results": {"notes": ["The rest of the states lies in shells that aren't named, such as most elements' outer s, or in no orbital, as between the atoms. At the conduction-band bottom it is so large that the named shells are a poor description."]}, "run_times": {"this_property": ["Our DFT code, r²SCAN single point with density of states (58 atoms, 48 k-points, 384-point k-mesh for the density of states): 3.8 min on 16 vCPUs (AMD EPYC)."]}}